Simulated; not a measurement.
{"formula": "BaCrO4", "space_group": "Pnma", "property": "the band gap as a Kohn–Sham gap plus an explicit derivative discontinuity", "method": {"name": "the GLLB-SC potential, starting from the crystal as relaxed in r²SCAN", "program": "GPAW 26.7.0", "run_in": "GLLB-SC", "in_general": "Kuisma and colleagues' potential (2010) models exact exchange, and jumps when an electron is added. It runs self-consistently on the ground state's structure, in any antiferromagnetic order, without spin–orbit coupling. Against measured gaps (Tran and Blaha's list, 2017), at measured cells, ours err by 0.35 eV without bias for 29 common s–p semiconductors. They average 0.8 eV too high for 19 wide-gap insulators, and 0.9 too low for four copper(I) compounds. GPAW gives the levels and the discontinuity, and our own scripts find the band edges. Any check in JDFTx uses pseudopotentials from an atomic solver of our own, since it can't read GPAW's files."}, "values": {"band_gap_in_GLLB-SC_in_eV": 4.19, "excess_of_the_least_direct_gap_over_the_band_gap_in_GLLB-SC_in_eV": 0.02}, "structure": {"cell": {"a": 9.102, "b": 5.534, "c": 7.337}, "sites": [["Ba", "4c", 0.1836, 0.25, 0.1556], ["Cr", "4c", 0.058, 0.25, 0.6939], ["O", "4c", 0.1822, 0.25, 0.5334], ["O", "4c", 0.3907, 0.25, 0.8856], ["O", "8d", 0.0816, 0.0091, 0.8222]], "relaxed_in": "r²SCAN", "starting_structure": "a calculated one from the Materials Project"}, "notes_on_the_results": {"notes": ["Band gap in GLLB-SC, by GPAW, on the structure that r²SCAN gave: 4.19 eV, indirect, from the zone-boundary point k = (0.5, 0, 0.5) to Γ. The least direct gap is 4.21 eV, at Γ. Here k is in the reciprocal axes of the conventional cell.", "The Kohn–Sham levels lie 3.33 eV apart, and the derivative discontinuity raises the empty ones by 0.87 eV.", "Band gap in r²SCAN itself, by our DFT code in the ground state: 3.24 eV, indirect, from the zone-boundary point k = (0.5, 0, 0.5) to Γ."]}, "run_times": {"this_calculation": ["GPAW, GLLB-SC ground state and band-edge search (24 atoms, 24 k-points): 16 min on 16 vCPUs (Intel Xeon)."]}}